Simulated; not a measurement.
{"formula": "Ba3Pt2Sn4", "space_group": "C2/m", "property": "Mössbauer parameters", "of": {"nucleus": "119Sn"}, "method": {"name": "r²SCAN", "program": "dft", "known_error": "In our tests its isomer shifts missed 27 measured ones by 0.12 mm/s on average, and its splittings were typically a quarter off, and too large for tin(II)."}, "notes": ["The parameters are for atoms at rest. Velocities are for the γ ray of 23.87 keV. The splitting has the sign of eQVzz, for the excited level's tabulated quadrupole moment Q of −132 mb (Stone, IAEA, INDC(NDS)-0833, 2021). A site's number counts its element's sites in the structure's order.", "The isomer shift is against CaSnO₃ or SnO₂, from the density at the nucleus by a straight line that is fitted to the measured shifts of 27 sites. How well it ranks similar crystals hasn't been tested.", "Spin–orbit coupling is left out, which can move the gradients at and beside Pt and Sn. In our tests it moved some heavy elements' by next to nothing, and Bi's in Bi₂Se₃ by over half.", "Where the asymmetry is near 1, the signs and Vzz's axis say little."], "values": {"sites": {"Sn1": {"isomer_shift_mm_per_s": 1.97, "quadrupole_splitting_mm_per_s": -0.88, "Vzz_1e21_V_per_m2": 9.93, "asymmetry": 0.64, "Vzz_axis": "at 81° to its shortest bond (to Pt)"}, "Sn2": {"isomer_shift_mm_per_s": 2.07, "quadrupole_splitting_mm_per_s": 1.49, "Vzz_1e21_V_per_m2": -15.7, "asymmetry": 0.97, "Vzz_axis": "at 65° to its shortest bond (to Pt)"}}, "mean_isomer_shift_mm_per_s": 2.02}, "structure": {"cell": {"a": 12.566, "b": 4.759, "c": 9.801, "beta": 108.27}, "sites": [["Ba", "2a", 0, 0, 0], ["Ba", "4i", 0.4005, 0, 0.3153], ["Pt", "4i", 0.3168, 0, 0.6787], ["Sn", "4i", 0.1469, 0, 0.4226], ["Sn", "4i", 0.2809, 0, 0.9292]], "relaxed_in": "r²SCAN", "starting_structure": "a calculated one from the Alexandria database"}, "ground_state": {"method": "r²SCAN", "program": "dft", "energy_above_hull_meV_per_atom": 45, "magnetic_order": "none"}, "notes_on_the_results": {"notes": ["By Löwdin's projections, Sn1's valence shell holds 1.46 s and 2.72 p electrons, of which the p orbital along the axis of Vzz holds 0.84 electrons, and the two across it 0.94 each on average; Sn2's valence shell holds 1.39 s and 2.84 p electrons, of which the p orbital along the axis of Vzz holds 1.11 electrons, and the two across it 0.86 each on average. These counts move charge from anions to cations, so they compare only between sites with like neighbours, and to about 0.03 electron. In our tests such counts followed large changes of a gradient, but not always those of about 10%. In a few test crystals an s electron was worth about +3.6 mm/s of shift, and a p electron −0.4."]}, "run_times": {"this_property": ["r²SCAN single point with electric field gradients, 2 runs (9 atoms): 21 s (768 k-points) and 28 s (1,512 k-points) on 16 vCPUs (AMD EPYC).", "r²SCAN single point (9 atoms, 384 k-points): 22 s on 16 vCPUs (AMD EPYC).", "Together these used 19 vCPU-minutes."]}}